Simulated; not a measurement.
{"formula": "CuMg2InSe4", "space_group": "Cm", "property": "Bader charges", "method": {"name": "r²SCAN+rVV10, with Bader's analysis of the density", "program": "our DFT code", "known_error": "In our tests on over 100 crystals, our DFT code's and VASP's mean charges of an element differed by 0.01 e in the median, and by about 0.3 e at most, in perchlorates, where our DFT code's match a calculation with all the electrons."}, "notes": ["Sites are numbered by element in the order of the structure's list, and are given only where an element's atoms differ by 0.05 e or more.", "A Bader charge is not an oxidation state: in a salt it's usually smaller, and in an alloy it also counts how the atoms share the space.", "Our own script averages the atoms' charges, and gives any maximum of the density on a bond between two like atoms of a non-metal or metalloid to those atoms.", "The remaining notes are on the crystal's structure and ground state.", "r²SCAN+rVV10 puts Cu's and Ag's filled d levels too high, so such a compound's gap is typically 0.6 to 1.1 eV too narrow, and can close."], "values": {"mean_charges_e": {"Cu": 0.43, "Mg": 1.64, "In": 1.13, "Se": -1.21}, "charges_of_unlike_sites_e": {"Se1": -1.5, "Se2": -0.98, "Se3": -1.38, "Se4": -0.98}, "mean_basin_volumes_Å3": {"Cu": 15.9, "Mg": 6.7, "In": 21.0, "Se": 37.7}}, "structure": {"cell": {"a": 15.263, "b": 4.158, "c": 7.186, "beta": 118.16}, "sites": [["Cu", "2a", 0, 0, 0], ["Mg", "2a", 0.247, 0, 0.587], ["Mg", "2a", 0.743, 0, 0.0988], ["In", "2a", 0.4896, 0, 0.5177], ["Se", "2a", 0.1809, 0, 0.194], ["Se", "2a", 0.4372, 0, 0.809], ["Se", "2a", 0.6842, 0, 0.6994], ["Se", "2a", 0.9367, 0, 0.2609]], "relaxed_in": "r²SCAN+rVV10", "starting_structure": "a calculated one, made by putting other elements into a structure from the Materials Project or the Crystallography Open Database and relaxing it with the learned potential PET-OMat"}, "ground_state": {"method": "r²SCAN+rVV10", "program": "our DFT code", "energy_above_hull_meV_per_atom": 45, "magnetic_order": "none"}, "run_times": {"this_property": ["Our DFT code, r²SCAN+rVV10 single point with Bader charges (8 atoms, 192 k-points): 43 s on 4 vCPUs (AMD EPYC)."]}}